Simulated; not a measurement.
{"formula": "YMg4Rh5", "space_group": "P4/mmm", "property": "orbital make-up of the electronic states", "method": {"name": "r²SCAN, with Löwdin's projections of the states", "program": "our DFT code", "known_error": "In our tests on 61 crystals, our DFT code and VASP agreed within 0.05 eV on a centre and 1 point on a share nine times in ten, but another choice of orbitals often changes a share by 10 to 60% of itself, and typically moves a centre by 0.1 eV, or by 0.3 for an early metal's d and 0.7 for a metal's p."}, "notes": ["Our DFT code projects the states on free atoms' orbitals, made orthogonal by Löwdin's method, and our own script averages over energy, so counts and shares are approximate.", "A shell's centre is the mean energy of the middle 80% of its filled states, over all its element's atoms, and its marks are the means around their 10% and 90% points. Its count includes its share of the bonds, so a formally empty shell has one too.", "Energies are from the Fermi level, and states are counted down to −12 eV, or −17 for Y 4d. A shell may have gaps between its marks, so its centre is a mean and needn't be a level. Weight in a distant band can pull a mark far out, and the centre too.", "Densities of states are of both spins, and are converged to about 5%, except beside narrow peaks and in dips. Those at the Fermi level are averaged over about 0.1 eV, so beside a steep edge they take in its tail.", "The rest of the states lies in shells that aren't named, such as most elements' outer s, or in no orbital, as between the atoms. Most metals' empty p shells aren't projected on, so their neighbours' counts and shares take in part of that weight.", "The d shell of Y is wide enough to take in part of the neighbours' states, so its weight in the filled states and at the Fermi level can be too high."], "values": {"filled_shells": {"Y 4d": {"electrons_per_atom": 2.1, "centre_eV": -2.44, "lower_mark_eV": -3.8, "upper_mark_eV": -0.7}, "Rh 4d": {"electrons_per_atom": 8.7, "centre_eV": -1.87, "lower_mark_eV": -3.3, "upper_mark_eV": -0.6}}, "states_at_the_fermi_level_per_eV_per_atom": 0.43, "mean_states_per_eV_per_atom_in_ranges_from_the_fermi_level": {"−1.5 to 0 eV": 1.33, "−0.3 to 0 eV": 0.51, "0 to 0.3 eV": 0.41, "0 to 1.5 eV": 0.3}, "shares_at_the_fermi_level_percent": {"Rh 4d": 61, "Y 4d": 8, "the rest": 31}, "states_at_the_fermi_level_per_eV_per_atom_of_its_element": {"Y 4d": 0.32, "Rh 4d": 0.52}}, "structure": {"cell": {"a": 3.189, "c": 15.527}, "sites": [["Y", "1a", 0, 0, 0], ["Mg", "2g", 0, 0, 0.2126], ["Mg", "2g", 0, 0, 0.4037], ["Rh", "1d", 0.5, 0.5, 0.5], ["Rh", "2h", 0.5, 0.5, 0.1131], ["Rh", "2h", 0.5, 0.5, 0.3065]], "relaxed_in": "r²SCAN", "starting_structure": "a calculated one from the Alexandria database"}, "ground_state": {"method": "r²SCAN", "program": "our DFT code", "energy_above_hull_meV_per_atom": 30, "magnetic_order": "none"}, "notes_on_the_results": {"notes": ["Within 1.5 eV of the Fermi level the density of states, per eV and atom and averaged over about 0.1 eV, is highest (1.93) at −1.45 eV. Within 1.5 eV of the Fermi level it is lowest (0.23) at +1.10 eV."]}, "run_times": {"this_property": ["Our DFT code, r²SCAN single point with density of states (10 atoms, 363 k-points, 2,205-point k-mesh for the density of states): 15 s on 16 vCPUs (AMD EPYC)."]}}